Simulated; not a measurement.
{"material": "amorphous SiO₂/largely crystalline HfO₂ with an oxide layer of 75% Mg and 25% Zr", "family": "dipole layers between amorphous silica and largely crystalline hafnia", "design": {"dopant": "Zr", "codopant": "Mg", "share": 75}, "added_cations_1e14_per_cm2": {"Mg": 5.44, "Zr": 1.81}, "method": "Learned potentials made this structure. NEP89 quenched the two films, and PET-MAD relaxed them, and then, with every mass set to 25 u, melted the middle of the stack at 5000 K, held it at 3200 K for 4.5 ps, cooled it to 1400 K in 9 ps and then to 100 K, and relaxed it. r²SCAN at 500 eV (PAW, Γ point, dipole correction) then relaxed it for up to 12 steps, towards 0.12 eV/Å. Atoms tagged 0 stayed where the potentials put them, and those tagged 2 moved as one body. The undoped stacks' and crystalline oxides' values were calculated beforehand in the DFT code, with the same PAW files. A threshold shift is the vacuum step of a blank, which is the same stack with a layer of HfO₂, less this stack's.", "check_against_measurements": "This method missed its check: for six elements, differences between mean shifts were 0.32 V off, where 0.25 was allowed and predicting no change gives 0.44. That supports a large change's direction, and not its size. The other quantities are unchecked. No measured shift was compared for Zr.", "limits": "There is no silicon channel, gate metal or fixed charge, and the layer was put at the interface by hand. The potentials have no explicit long-range electrostatics. PET-MAD's energies favour large dipoles more than r²SCAN's do, so it probably exaggerates differences between layers. The slab's free faces can set its gap. The melt's height is fixed by an assumed volume for each oxide, which the added thickness mostly repeats.", "note": "This is one small glass. Its step scatters from glass to glass by 0.6 to 1.2 V, depending on the layer, so only the mean of many is a prediction. A state's shares are as the DFT code divides it among the atoms, and another division would give other shares.", "zero_of_the_shifts": "The blank only adds HfO₂ to HfO₂, which should shift nothing, yet its vacuum step lies 0.26 ± 0.05 V from that of the stack with no layer, for an unknown cause. So the zero of these shifts is unsure by about that much, and those from the blank were mostly more negative than the measured ones. This layer's mean shift is negative from the blank and positive from the stack with no layer, so the calculation doesn't show which way it moves a threshold.", "threshold_shift_of_all_cells_V": {"mean": -0.155, "standard_error": 0.074, "cells": 128, "mean_from_the_stack_with_no_layer": 0.11}, "r2SCAN": {"vacuum_step_hafnia_less_silica_eV": -0.188, "slab_gap_eV": 3.933, "highest_filled_state_shares": {"O": 0.96, "Si": 0.0, "Hf": 0.04, "Mg": 0.0, "Zr": 0.0}, "lowest_empty_state_shares": {"O": 0.35, "Si": 0.04, "Hf": 0.05, "Mg": 0.02, "Zr": 0.54}, "threshold_shift_V": -1.273, "largest_force_left_eV_per_angstrom": 0.07, "dopants": {"Mg": {"effective_coordination_number": 3.98, "oxygen_bond_angstrom": 2.004, "share_of_its_oxygens_on_Si": 0.55, "share_of_its_oxygens_on_Hf": 0.6}, "Zr": {"effective_coordination_number": 5.51, "oxygen_bond_angstrom": 2.113, "share_of_its_oxygens_on_Si": 0.5, "share_of_its_oxygens_on_Hf": 0.83}}, "Si_O_Si_bridges": 39, "oxygens_on_one_Si": 18, "O_O_bonds": 0}, "structure_from_the_learned_potentials": {"cell_angstrom": [10.5, 10.5, 28.0], "elements": "O Si O O O O O O O O O O O Si Si Si O O Si Si O O O O Si Si O Si Si O Si O Si O O O O Si O Si Si O O O Si O O O O O Si O O O O O O O Si O Si O Si O O Si Si Si Si O O O Hf O O Hf Hf O O O O O O O O O O O O Hf O O O Hf O Hf O O O O O O Hf O Hf O O Hf Hf Hf O O Hf O O O Hf Hf O O O O Hf O Hf Hf O Hf O Hf O Hf O O Hf Hf O O O Hf O O O Hf Mg Mg O Mg Mg O Mg Mg O Zr O O O O O O O Zr", "tags": "011001110001000011001101111100011001001110000010100101100001111000110011111211222221112122211112112122211122112122221122112121221122211222111212111111111111111111", "positions_angstrom": [[9.02, 7.674, 5.984], [9.062, 4.854, 15.885], [3.111, 7.873, 10.559], [6.569, 7.898, 8.593], [5.704, 0.952, 7.635], [0.093, 9.332, 11.932], [6.375, 6.896, 12.998], [2.755, 1.774, 9.418], [7.184, 9.766, 6.046], [5.627, 4.313, 5.417], [6.888, 3.154, 7.302], [3.468, 2.983, 11.563], [9.786, 10.264, 5.943], [10.114, 6.482, 6.322], [3.222, 9.884, 6.264], [6.782, 3.162, 5.674], [9.034, 9.532, 13.954], [3.449, 7.427, 13.199], [4.653, 4.762, 6.683], [9.652, 3.538, 5.958], [4.832, 4.916, 12.372], [0.709, 6.807, 10.407], [3.261, 10.345, 7.816], [5.402, 2.683, 9.692], [6.193, 5.717, 11.93], [2.216, 6.667, 9.896], [1.53, 9.912, 10.017], [10.165, 8.555, 13.374], [9.175, 4.836, 8.58], [6.327, 1.685, 5.183], [5.993, 0.391, 6.111], [6.947, 9.932, 10.226], [1.273, 10.435, 11.615], [0.166, 2.249, 5.816], [3.303, 5.57, 6.259], [2.185, 4.936, 12.979], [5.41, 5.811, 7.649], [2.508, 6.942, 6.676], [4.516, 0.556, 10.694], [5.804, 0.525, 14.164], [7.703, 8.761, 9.35], [2.224, 7.022, 8.268], [3.272, 8.268, 6.183], [9.987, 6.098, 7.914], [8.67, 9.215, 6.474], [1.891, 0.118, 5.642], [8.649, 7.881, 10.304], [4.352, 3.371, 7.52], [9.026, 6.283, 16.735], [10.084, 5.055, 5.511], [0.534, 0.724, 6.346], [9.694, 4.389, 10.078], [1.067, 7.062, 5.964], [0.825, 1.424, 11.543], [6.166, 9.523, 14.608], [8.748, 9.251, 8.096], [8.274, 3.358, 5.102], [9.363, 3.619, 7.541], [5.638, 2.512, 8.108], [6.294, 0.673, 12.567], [5.786, 10.276, 11.326], [5.052, 8.961, 11.942], [3.317, 4.593, 11.87], [4.597, 10.316, 5.543], [0.81, 0.624, 7.975], [6.348, 6.304, 8.849], [4.031, 2.064, 10.386], [3.492, 8.478, 11.992], [2.168, 0.381, 8.865], [7.698, 5.417, 8.844], [5.844, 6.182, 10.382], [2.912, 5.281, 10.415], [0.302, 7.628, 17.384], [7.177, 6.162, 18.618], [3.786, 6.038, 18.376], [2.09, 0.797, 22.465], [2.093, 10.211, 18.742], [0.356, 8.834, 19.247], [3.839, 7.196, 22.897], [3.839, 10.003, 22.838], [7.338, 10.005, 22.845], [7.341, 1.946, 22.896], [3.84, 4.753, 22.843], [7.362, 3.697, 19.222], [5.524, 3.596, 17.241], [3.647, 8.724, 15.42], [9.08, 4.8, 20.889], [0.874, 0.699, 14.424], [9.088, 7.521, 21.082], [9.089, 0.799, 22.468], [5.588, 10.048, 20.884], [5.476, 1.091, 17.088], [1.978, 8.778, 17.293], [5.693, 10.263, 18.728], [0.921, 8.372, 14.414], [2.09, 6.048, 22.47], [9.966, 6.98, 12.987], [2.586, 9.834, 12.403], [9.078, 10.048, 20.884], [7.389, 9.007, 19.296], [7.337, 4.756, 22.851], [5.588, 4.8, 20.888], [5.591, 0.798, 22.469], [5.222, 6.732, 15.997], [5.605, 4.911, 18.755], [3.82, 8.879, 19.154], [3.839, 1.944, 22.895], [0.34, 3.384, 21.37], [7.17, 2.254, 16.788], [2.028, 4.825, 18.743], [2.087, 4.795, 20.887], [0.342, 0.813, 18.564], [3.841, 8.633, 21.366], [2.09, 2.269, 21.078], [5.59, 7.521, 21.084], [2.087, 10.044, 20.882], [3.942, 7.786, 17.248], [3.856, 2.288, 17.632], [0.337, 10.003, 22.835], [0.34, 7.196, 22.895], [3.825, 0.93, 19.084], [9.079, 2.366, 13.015], [0.34, 8.633, 21.366], [9.088, 1.504, 16.237], [7.34, 3.389, 21.372], [9.132, 10.186, 18.762], [7.341, 7.197, 22.898], [3.84, 3.384, 21.369], [0.378, 6.15, 18.73], [9.451, 0.952, 14.379], [0.341, 1.944, 22.894], [9.088, 6.05, 22.473], [5.592, 2.271, 21.083], [1.567, 6.414, 16.204], [5.216, 7.784, 14.356], [5.59, 6.049, 22.473], [9.09, 2.272, 21.081], [0.338, 4.754, 22.841], [5.689, 8.784, 17.425], [2.585, 10.369, 15.079], [3.834, 3.636, 19.269], [2.089, 7.518, 21.08], [2.096, 3.411, 17.339], [7.339, 8.638, 21.369], [0.251, 2.482, 17.564], [10.075, 2.867, 11.407], [7.711, 4.141, 15.356], [7.571, 3.478, 13.515], [10.463, 8.514, 10.038], [9.156, 8.848, 17.258], [7.422, 7.793, 17.542], [9.273, 6.106, 11.278], [0.312, 3.669, 19.294], [1.188, 6.217, 14.259], [4.203, 0.809, 14.359], [7.553, 0.943, 18.399], [6.786, 1.697, 14.795], [9.33, 3.852, 17.2], [2.589, 0.789, 16.842], [7.555, 4.835, 12.033], [10.231, 4.905, 14.779], [8.973, 5.048, 18.82]]}, "structure_after_r2SCAN": {"cell_angstrom": [10.5, 10.5, 28.0], "elements": "O Si O O O O O O O O O O O Si Si Si O O Si Si O O O O Si Si O Si Si O Si O Si O O O O Si O Si Si O O O Si O O O O O Si O O O O O O O Si O Si O Si O O Si Si Si Si O O O Hf O O Hf Hf O O O O O O O O O O O O Hf O O O Hf O Hf O O O O O O Hf O Hf O O Hf Hf Hf O O Hf O O O Hf Hf O O O O Hf O Hf Hf O Hf O Hf O Hf O O Hf Hf O O O Hf O O O Hf Mg Mg O Mg Mg O Mg Mg O Zr O O O O O O O Zr", "tags": "011001110001000011001101111100011001001110000010100101100001111000110011111211222221112122211112112122211122112122221122112121221122211222111212111111111111111111", "positions_angstrom": [[9.02, 7.674, 5.984], [9.27, 5.315, 15.352], [3.217, 7.927, 10.509], [6.569, 7.898, 8.593], [5.704, 0.952, 7.635], [0.18, 9.345, 11.901], [6.448, 6.975, 12.891], [2.779, 1.799, 9.349], [7.184, 9.766, 6.046], [5.627, 4.313, 5.417], [6.888, 3.154, 7.302], [3.512, 2.993, 11.521], [9.786, 10.264, 5.943], [10.114, 6.482, 6.322], [3.222, 9.884, 6.264], [6.782, 3.162, 5.674], [9.017, 9.696, 13.756], [3.472, 7.427, 13.117], [4.653, 4.762, 6.683], [9.652, 3.538, 5.958], [4.977, 4.875, 12.334], [0.819, 6.814, 10.451], [3.261, 10.345, 7.816], [5.427, 2.683, 9.69], [6.259, 5.769, 11.858], [2.309, 6.692, 9.896], [1.584, 9.887, 10.004], [10.104, 8.617, 13.313], [9.175, 4.836, 8.58], [6.327, 1.685, 5.183], [5.993, 0.391, 6.111], [6.968, 9.937, 10.151], [1.323, 10.468, 11.596], [0.166, 2.249, 5.816], [3.303, 5.57, 6.259], [2.355, 4.98, 12.926], [5.41, 5.811, 7.649], [2.508, 6.942, 6.676], [4.504, 0.534, 10.61], [6.05, 0.852, 13.934], [7.727, 8.745, 9.328], [2.224, 7.022, 8.268], [3.272, 8.268, 6.183], [9.987, 6.098, 7.914], [8.67, 9.215, 6.474], [1.891, 0.118, 5.642], [8.692, 7.884, 10.276], [4.352, 3.371, 7.52], [9.307, 6.8, 16.052], [10.084, 5.055, 5.511], [0.534, 0.724, 6.346], [9.768, 4.423, 10.039], [1.067, 7.062, 5.964], [0.962, 1.46, 11.362], [6.418, 9.831, 14.365], [8.748, 9.251, 8.096], [8.274, 3.358, 5.102], [9.363, 3.619, 7.541], [5.638, 2.512, 8.108], [6.444, 0.879, 12.301], [5.832, 10.348, 11.234], [5.11, 9.067, 11.985], [3.455, 4.606, 11.819], [4.597, 10.316, 5.543], [0.81, 0.624, 7.975], [6.348, 6.304, 8.849], [4.037, 2.06, 10.341], [3.55, 8.53, 11.956], [2.168, 0.381, 8.865], [7.698, 5.417, 8.844], [5.797, 6.225, 10.351], [3.048, 5.314, 10.372], [0.421, 8.415, 16.722], [7.438, 6.964, 18.064], [3.942, 6.89, 18.077], [2.227, 1.627, 21.807], [2.216, 11.067, 18.144], [0.496, 9.646, 18.522], [3.976, 8.026, 22.239], [3.976, 10.833, 22.18], [7.475, 10.835, 22.187], [7.478, 2.776, 22.238], [3.976, 5.583, 22.185], [7.419, 4.441, 18.469], [5.648, 4.412, 16.554], [3.847, 9.12, 14.91], [9.216, 5.63, 20.231], [0.916, 0.763, 14.09], [9.225, 8.351, 20.424], [9.225, 1.629, 21.81], [5.725, 10.878, 20.226], [5.665, 1.934, 16.597], [2.115, 9.642, 16.567], [5.832, 11.126, 18.173], [0.772, 8.434, 14.469], [2.226, 6.878, 21.812], [9.964, 7.063, 12.9], [2.657, 9.89, 12.378], [9.215, 10.879, 20.226], [7.55, 9.824, 18.63], [7.474, 5.586, 22.193], [5.725, 5.63, 20.23], [5.727, 1.628, 21.811], [5.561, 7.273, 15.983], [5.756, 5.802, 18.019], [3.826, 9.674, 18.581], [3.976, 2.774, 22.237], [0.477, 4.214, 20.712], [7.354, 3.114, 16.555], [2.164, 5.679, 18.03], [2.224, 5.625, 20.229], [0.524, 1.657, 18.142], [3.978, 9.464, 20.709], [2.227, 3.099, 20.42], [5.726, 8.351, 20.426], [2.224, 10.874, 20.224], [4.005, 8.518, 16.901], [4.004, 3.111, 17.036], [0.474, 10.833, 22.177], [0.477, 8.026, 22.237], [3.952, 1.744, 18.501], [9.294, 2.497, 12.851], [0.477, 9.463, 20.708], [9.302, 1.843, 16.1], [7.476, 4.219, 20.714], [9.284, 11.027, 18.042], [7.478, 8.027, 22.24], [3.977, 4.215, 20.711], [0.446, 6.994, 18.138], [9.476, 1.109, 14.251], [0.478, 2.774, 22.236], [9.225, 6.88, 21.815], [5.729, 3.101, 20.426], [2.054, 6.866, 16.089], [5.464, 8.104, 14.188], [5.727, 6.879, 21.816], [9.226, 3.103, 20.424], [0.475, 5.584, 22.183], [5.69, 9.619, 16.922], [2.759, 10.817, 14.758], [3.998, 4.459, 18.588], [2.226, 8.348, 20.422], [2.25, 4.173, 16.694], [7.476, 9.468, 20.712], [0.465, 3.235, 17.036], [10.296, 2.942, 11.274], [7.928, 4.619, 14.794], [7.7, 3.531, 13.204], [10.525, 8.5, 10.054], [9.246, 9.531, 16.609], [7.427, 8.624, 17.01], [9.323, 6.13, 11.254], [0.49, 4.519, 18.632], [1.549, 6.421, 14.152], [4.466, 1.176, 14.064], [7.634, 1.78, 18.079], [7.128, 1.986, 14.461], [9.332, 4.374, 16.732], [2.731, 1.586, 16.279], [7.647, 4.948, 11.83], [10.655, 5.059, 14.566], [9.171, 5.846, 18.188]]}, "run_times": ["melt and quench of 2 cells with the learned potential PET-MAD, 64 runs (162 atoms): 2,016 to 4,498 s each on 4 vCPUs (AMD EPYC, Intel Xeon).", "r²SCAN relaxation, 128 runs (162 atoms): 100 to 1,011 s each on 16 vCPUs (AMD EPYC, Intel Xeon).", "HSE06 single point, 4 runs (162 atoms): 415 to 846 s each on 16 vCPUs (AMD EPYC, Intel Xeon)."]}